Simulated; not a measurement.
{"material": "amorphous In₂O₃", "defect": "interstitial O", "method": "These results are calculated by density functional theory, in the hybrid HSE06 unless a key names another functional. The film is modelled by 6 periodic cells, with no surface, which were chosen from 8 for a low energy and a wide gap. First the learned potential PET-MAD-S 1.6 quenched them from the melt at about 60 K/ps, with springs to keep hot anions from pairing. r²SCAN then aged each by keeping whichever of over 100 local disturbances lowered it, and r²SCAN+rVV10 relaxed it to zero stress. Plain r²SCAN then relaxed its atoms once more. Each site is a random hollow of a cell. The film only relaxes about the defect, and isn't melted or annealed with it. The search can move the defect by a bond or more, and to another place at each charge. Our plane-wave PAW DFT code relaxed each charge at fixed volume and spin, first in r²SCAN (500 eV) from distorted starts and from the neighbouring charges' structures, and then in HSE06 (450 eV) from the best of those, at the k-point (¼, ¼, ¼), with Γ too for the band edges. Spin–orbit coupling and zero-point motion are left out. Charged cells have Kumagai and Oba's correction, and vertical levels that of Gake et al., both in our own code, with the film's dielectric constants from perturbation theory in r²SCAN, at Γ in one to three of its cells.", "known_error": "In our tests, mostly on vacancies, H and main-group guests in oxides and nitrides, a site's thermodynamic level in HSE06 moved by 0.05 eV in VASP at the same structures (root mean square), by 0.2 in a cell four times as large, and by 0.2 with 60% more starts, which moved a mean of six sites by 0.1. Most hardly moved, and a few by 1 eV or more. Those starts moved HSE06's vertical levels by 0.4 eV, and formation energies in both HSE06 and r²SCAN by 0.2, apart from two sites in Si₃N₄. Where we compared them, HSE06's gaps of such cells lay from about 1.5 eV under measured ones (SiO₂ and AlN) to about 1 over (Nb₂O₅), so whether a level near an edge is in a real film's gap isn't settled.", "check_against_measurements": "In HSE06, eleven vertical levels in amorphous oxides were 0.9 eV from measured absorption, photoemission and detrapping energies (root mean square), which misses our bar of 0.6, though an absorption also has the attraction that these leave out. The error in a change was 1.2 eV, against 2.1 for predicting none. HSE06's thermodynamic levels in two silicate glasses failed against redox potentials in melts: under 80% of pairs were in order, and changes were worse than predicting none. A melt compensates each charge and these cells don't, and the errors follow the defect's charge, by about 1 eV for each unit.", "definitions": "A level is the Fermi level at which two relaxed charges are equal in energy, whatever barrier lies between them. A vertical level keeps the atoms of its first charge, and has no attraction between electron and hole. Each method's edges are its own highest filled and lowest empty levels of the same cell with nothing added. They can be tail states, and they and the film's own traps can lie on the miscoordinated atoms that a fast quench leaves. U is the level at which a charge gains an electron less that at which it loses one. It is given only at sites where every carrier is on or beside the defect, so its mean needn't be the difference of the mean levels. A carrier counts as spread if under about half of it lies in a sphere of 15 atoms' volume. So small a cell can't hold a shallow, hydrogen-like state. A state with no unpaired electron is spin-restricted. Each method has its own state of each charge, which is the lowest that it found, except that one with a spread carrier has to be 0.7 eV lower to count, and one with a carrier trapped elsewhere 0.5 eV. Charges that weren't tried can be lower, as the film itself can trap further carriers. A bond is any contact within 0.45 Å of the covalent radii's sum that no third atom bridges at over 80°. Formation energies have the Fermi level at the method's own valence edge, and exchange atoms with O₂ molecules. They leave out what the glass itself gained, where undoing the defect shows a gain. An atom's spin or share is that in its Voronoi cell.", "charges_tried": ["+1", "0", "−1", "−2"], "site": "6 of 6", "place_angstrom": [1.23, 7.92, 0.81], "the_host_cells_atoms_by_number_of_bonds_in_r2scan": {"In": {"4": 2, "5": 14, "6": 26}, "O": {"3": 18, "4": 45}}, "structure_before_relaxing_made_from_the_r2scan_host": {"lattice_angstrom": [[11.259, -0.035, -0.654], [-0.027, 11.028, 0.091], [-0.638, 0.089, 11.024]], "positions_angstrom": {"In1": [0.72, 10.88, 9.2], "In2": [7.15, 8.45, 10.65], "In3": [4.49, 6.58, 10.65], "In4": [0.12, 1.04, 3.7], "In5": [6.17, 4.48, 4.5], "In6": [6.63, -0.08, 4.91], "In7": [7.61, 6.42, 7.94], "In8": [10.41, 7.83, 2.29], "In9": [1.18, 4.99, 9.66], "In10": [8.27, 10.17, 2.39], "In11": [10.81, 8.02, 9.07], "In12": [3.63, 9.6, 10.62], "In13": [7.71, 7.74, 4.87], "In14": [8.23, 2.53, 2.06], "In15": [1.79, 7.67, 4.61], "In16": [1.99, 6.27, 1.59], "In17": [2.97, 4.67, 5.1], "In18": [6.49, 0.82, 10.46], "In19": [0.87, 2.53, 6.79], "In20": [9.32, 2.75, 8.66], "In21": [5.06, 8.12, 2.64], "In22": [4.71, 7.29, 5.83], "In23": [-0.7, 5.95, 6.53], "In24": [1.87, 10.05, 2.02], "In25": [1.62, 2.41, 0.79], "In26": [3.01, 10.61, 6.04], "In27": [4.08, 4.63, 8.11], "In28": [4.63, 3.55, 1.15], "In29": [5.5, 9.62, 8.06], "In30": [9.04, 2.07, 5.19], "In31": [2.17, 7.76, 7.84], "In32": [10.31, 10.77, -0.1], "In33": [6.56, 4.09, 10.12], "In34": [7.63, 5.96, 1.83], "In35": [10.71, 9.65, 5.24], "In36": [3.25, 1.99, 3.69], "In37": [8.71, 10.1, 7.73], "In38": [10.16, 5.12, -0.29], "In39": [6.27, 1.98, 7.12], "In40": [0.11, 4.35, 3.65], "In41": [3.28, 1.84, 8.97], "In42": [5.28, 0.47, 1.94], "O43": [10.8, 5.76, 1.65], "O44": [1.98, 3.65, 8.28], "O45": [2.46, 2.71, 5.44], "O46": [6.4, 7.57, 1.16], "O47": [0.03, 9.66, 11.04], "O48": [4.36, 3.42, 9.99], "O49": [8.71, 8.06, 8.79], "O50": [2.01, 0.73, 7.52], "O51": [0.33, 6.61, 8.25], "O52": [1.97, 5.71, 3.6], "O53": [1.72, 1.25, 10.27], "O54": [8.78, 3.69, 0.42], "O55": [10.75, 9.52, 7.48], "O56": [9.86, 0.67, 8.89], "O57": [3.73, 7.26, 1.06], "O58": [8.85, 0.79, 0.81], "O59": [7.88, 0.71, 6.55], "O60": [6.47, 7.98, 6.83], "O61": [3.58, 1.78, 1.6], "O62": [7.17, 2.28, 9.05], "O63": [5.83, 5.66, 8.89], "O64": [2.01, 9.12, 9.42], "O65": [6.0, 6.63, 4.13], "O66": [10.35, 10.03, 3.13], "O67": [0.6, 0.63, 1.64], "O68": [1.29, 2.82, 2.88], "O69": [7.2, 10.22, 9.25], "O70": [0.07, 6.41, 10.91], "O71": [4.99, 0.82, 3.92], "O72": [8.54, 7.45, 2.99], "O73": [7.96, 0.91, 3.56], "O74": [4.39, 3.87, 3.46], "O75": [1.46, 9.16, 6.14], "O76": [-1.11, 3.02, 7.43], "O77": [10.92, 0.86, 5.14], "O78": [4.58, 0.19, 9.49], "O79": [11.7, 4.45, 5.03], "O80": [3.84, 8.84, 7.1], "O81": [8.66, 9.43, 5.66], "O82": [3.89, 9.91, 1.58], "O83": [-0.4, 3.61, 10.58], "O84": [6.63, 9.36, 3.66], "O85": [3.76, 8.4, 4.26], "O86": [5.19, 0.07, 6.49], "O87": [10.0, 2.68, 3.29], "O88": [10.95, 7.44, 4.43], "O89": [6.58, 10.27, 0.96], "O90": [7.65, 4.31, 3.07], "O91": [8.5, 6.41, -0.04], "O92": [9.36, 9.09, 0.81], "O93": [2.63, 6.5, 6.2], "O94": [7.21, 3.11, 5.65], "O95": [1.22, 8.18, 2.58], "O96": [2.67, 4.4, 0.62], "O97": [8.54, 6.17, 6.06], "O98": [4.43, 2.69, 7.41], "O99": [2.13, 0.1, 3.97], "O100": [5.13, 8.39, 9.74], "O101": [6.36, 2.08, 1.05], "O102": [3.0, 6.17, 9.16], "O103": [8.54, 4.75, 8.85], "O104": [4.83, 5.14, 6.11], "O105": [6.05, 4.98, 0.72], "O106": [1.23, 7.92, 0.81]}}, "gap_in_hse06_ev": 1.91, "gap_in_r2scan_ev": 0.88, "levels": [{"charges": "+1/0", "above_valence_edge_in_hse06_ev": 0.82, "below_conduction_edge_in_hse06_ev": 1.09, "above_valence_edge_in_r2scan_ev": -0.01}, {"charges": "0/−1", "above_valence_edge_in_hse06_ev": 2.45, "below_conduction_edge_in_hse06_ev": -0.54, "above_valence_edge_in_r2scan_ev": 1.32, "notes_on_hse06": ["Here it lies above the conduction edge, so charge −1 is at best metastable."]}, {"charges": "−1/−2", "above_valence_edge_in_hse06_ev": 1.19, "below_conduction_edge_in_hse06_ev": 0.72, "above_valence_edge_in_r2scan_ev": 0.43}, {"charges": "0/−2", "above_valence_edge_in_hse06_ev": 1.82, "below_conduction_edge_in_hse06_ev": 0.09, "above_valence_edge_in_r2scan_ev": 0.87}], "vertical_levels": [{"from_charge": "+1", "to_charge": "0", "above_valence_edge_in_hse06_ev": 2.41, "below_conduction_edge_in_hse06_ev": -0.5, "notes_on_hse06": ["Here it lies within the conduction band."]}, {"from_charge": "−2", "to_charge": "−1", "above_valence_edge_in_hse06_ev": 0.14, "below_conduction_edge_in_hse06_ev": 1.77}], "u_by_charge_in_hse06_ev": {"0": 1.63, "−1": -1.26}, "states_in_hse06": [{"charge": "+1", "unpaired_electrons": 1, "carriers": "on or beside the defect", "lowest_of_the_charges_tried_at_fermi_levels": "below 0.82 eV", "formation_energy_in_hse06_ev": 0.1, "formation_energy_in_r2scan_ev": 0.82, "correction_included_in_hse06_ev": 0.18, "bonds_of_the_added_O": "O at 1.31, In at 2.33 Å", "O_atoms_that_moved_over_1.2_angstrom_and_may_have_moved_the_defect": 1, "new_bonds_between_anions": ["O57–O106 at 1.31 Å"], "atoms_with_most_spin": [{"atom": "O57", "spin": 0.47, "from_the_added_atom_angstrom": 1.3, "bonds": "O at 1.31, In at 2.19, In at 2.34 Å"}, {"atom": "O106", "spin": 0.47}], "unpaired_electrons_tried_in_either_method": [1, 3], "starts": {"HSE06": 1, "r²SCAN": 22}, "largest_force_ev_per_angstrom": 0.021, "relaxed_positions_of_atoms_that_moved_over_0.15_angstrom": {"In3": [4.7, 6.57, 10.42], "In12": [3.77, 9.66, 10.57], "In16": [1.61, 6.05, 1.7], "In21": [5.22, 8.26, 2.78], "O46": [6.23, 7.6, 1.12], "O52": [1.85, 5.66, 3.7], "O57": [3.58, 7.01, 1.67], "O76": [-1.13, 2.86, 7.47], "O79": [11.57, 4.41, 5.11], "O106": [3.43, 7.36, 0.41]}}, {"charge": "0", "unpaired_electrons": 0, "carriers": "on or beside the defect", "lowest_of_the_charges_tried_at_fermi_levels": "above 0.82 eV and below 1.82 eV", "formation_energy_in_hse06_ev": 0.92, "formation_energy_in_r2scan_ev": 0.81, "bonds_of_the_added_O": "O at 1.46, In at 2.14, In at 2.30 Å", "O_atoms_that_moved_over_1.2_angstrom_and_may_have_moved_the_defect": 1, "new_bonds_between_anions": ["O57–O106 at 1.46 Å"], "unpaired_electrons_tried_in_either_method": [0, 2], "starts": {"HSE06": 2, "r²SCAN": 24}, "largest_force_ev_per_angstrom": 0.035, "relaxed_positions_of_atoms_that_moved_over_0.15_angstrom": {"In3": [4.58, 6.56, 10.47], "In16": [1.76, 6.15, 1.65], "In21": [5.16, 8.21, 2.78], "O57": [3.69, 6.98, 1.75], "O76": [-1.13, 2.87, 7.48], "O79": [11.54, 4.41, 5.08], "O106": [3.54, 7.41, 0.37]}}, {"charge": "−1", "unpaired_electrons": 1, "carriers": "on or beside the defect", "formation_energy_in_hse06_ev": 3.38, "formation_energy_in_r2scan_ev": 2.13, "correction_included_in_hse06_ev": 0.04, "bonds_of_the_added_O": "In at 2.10, In at 2.15, In at 2.18 Å", "O_atoms_that_moved_over_1.2_angstrom_and_may_have_moved_the_defect": 2, "atoms_with_most_spin": [{"atom": "O57", "spin": 0.72, "from_the_added_atom_angstrom": 2.3, "bonds": "In at 2.10, In at 2.12 Å"}, {"atom": "O106", "spin": 0.28}], "other_minima": [{"uncorrected_energy_over_this_in_hse06_ev": 0.05, "unpaired_electrons": 1}], "unpaired_electrons_tried_in_either_method": [1], "starts": {"HSE06": 2, "r²SCAN": 23}, "largest_force_ev_per_angstrom": 0.046, "relaxed_positions_of_atoms_that_moved_over_0.15_angstrom": {"In2": [7.06, 8.52, 10.77], "In12": [3.49, 9.47, 10.59], "In17": [2.99, 4.73, 4.96], "In21": [5.14, 8.12, 2.78], "O43": [10.52, 5.73, 1.71], "O52": [1.77, 5.7, 3.57], "O57": [4.1, 6.35, 2.24], "O64": [1.92, 9.16, 9.29], "O65": [6.05, 6.66, 4.3], "O76": [-1.13, 2.87, 7.48], "O79": [11.52, 4.42, 5.04], "O85": [3.8, 8.5, 4.37], "O106": [3.48, 7.47, 0.38]}}, {"charge": "−2", "unpaired_electrons": 0, "lowest_of_the_charges_tried_at_fermi_levels": "above 1.82 eV", "formation_energy_in_hse06_ev": 4.57, "formation_energy_in_r2scan_ev": 2.56, "correction_included_in_hse06_ev": 0.21, "bonds_of_the_added_O": "In at 2.07, In at 2.09, In at 2.14 Å", "O_atoms_that_moved_over_1.2_angstrom_and_may_have_moved_the_defect": 2, "unpaired_electrons_tried_in_either_method": [0], "starts": {"HSE06": 2, "r²SCAN": 14}, "largest_force_ev_per_angstrom": 0.007, "relaxed_positions_of_atoms_that_moved_over_0.15_angstrom": {"In2": [6.96, 8.55, 10.91], "In3": [4.51, 6.48, 10.51], "In7": [7.66, 6.52, 8.08], "In11": [10.98, 8.07, 9.11], "In12": [3.42, 9.37, 10.6], "In15": [1.96, 7.78, 4.47], "In16": [2.23, 6.33, 1.61], "In17": [3.06, 4.95, 4.58], "In21": [5.1, 8.08, 2.88], "In26": [3.16, 10.48, 5.91], "In27": [4.0, 4.55, 7.92], "In40": [-0.14, 4.33, 3.62], "O43": [10.14, 5.72, 1.75], "O45": [2.44, 3.09, 5.32], "O46": [6.27, 7.45, 1.3], "O49": [8.92, 8.1, 8.72], "O52": [1.41, 5.66, 3.46], "O57": [3.61, 6.67, 3.2], "O60": [6.52, 8.05, 6.97], "O63": [5.79, 5.58, 8.75], "O64": [1.84, 9.12, 9.29], "O65": [6.11, 6.7, 4.36], "O76": [-1.09, 2.76, 7.53], "O78": [4.5, 0.08, 9.59], "O79": [11.23, 4.34, 5.03], "O80": [3.86, 8.75, 7.28], "O85": [3.92, 8.86, 4.59], "O87": [9.89, 2.61, 3.22], "O91": [8.33, 6.48, -0.27], "O93": [2.6, 6.54, 6.02], "O102": [3.01, 6.09, 8.98], "O106": [3.54, 7.37, 0.39]}}]}